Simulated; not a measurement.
{"formula": "Nb3TeI7", "space_group": "P3m1", "property": "point defect", "of": {"defect": "F on I's site", "site": ["I", "3d", 0.8309, 0.1691, 0.7363]}, "method": {"name": "r²SCAN+rVV10 supercell at one k-point, searched from several starting structures in PBEsol, corrected for its size, and set against HSE06's band edges", "program": "VASP 6.6.1, with our DFT code for the band edges and the permittivity, our DFT code for the search for higher spins, and pydefect 0.10.1 for the correction"}, "notes": ["Charges from +2 to −2 were calculated, in a supercell of 55 atoms whose images lie 10.3 Å apart. There, at one mean-value k-point, away from Γ, VASP relaxed 16 defect structures with PBEsol, and then, with r²SCAN+rVV10, the best at each charge that the defect held. A relaxation stops, often at its first step in the second functional, once it is predicted to gain under 4 meV more in the first or 8 meV in the second, and that gain is counted. One that runs out of steps may have up to 50 meV left. The size correction (after Kumagai and Oba) uses a static permittivity of 7.4 to 11.0 by axis. Of three sites it is on the one that is lowest at a charge of 0, by 0.56 and 1.15 eV in PBEsol. Its other charges were started only there, and on another site its levels may differ."], "caution": "Some of these results are doubtful; see the notes after them.", "structure": {"cell": {"a": 7.67, "c": 6.949}, "sites": [["Nb", "3d", 0.132, 0.868, 0], ["Te", "1a", 0, 0, 0.2971], ["I", "1b", "1/3", "2/3", 0.7865], ["I", "3d", 0.5012, 0.4988, 0.2229], ["I", "3d", 0.8309, 0.1691, 0.7363]], "relaxed_in": "r²SCAN+rVV10", "starting_structure": "a calculated one from the Materials Project"}, "values": {"host_band_gap_eV": 1.17, "stable_charges": null, "transition_levels": [{"charges": "+1/0", "above_valence_band_eV": 0.26, "below_conduction_band_eV": 0.91}], "formation_energy_with_fermi_level_at_valence_band_top_eV": {"+1": 0.39, "0": 0.65}, "formation_energy_with_fermi_level_in_mid_gap_eV": 0.65, "growth_for_these_energies": {"chemical_potentials_from_elements_at_0_K_eV": {"F": -4.26, "I": -0.91}, "in_equilibrium_with": ["solid Nb₂F₅ from the Materials Project", "solid Nb₇Te₆ from the Materials Project", "solid Nb₃Te from the Materials Project"]}, "unpaired_electrons": {"+1": 1, "0": 0}, "capture_of_a_carrier": {"charge_before": 1, "captures": "electron", "zero_phonon_line_eV": 0.91, "relaxation_energy_eV": 0.22, "mean_phonon_energy_meV": 25, "huang_rhys_factor": null, "classical_barrier_to_nonradiative_capture_eV": null, "emission_peak_if_radiative_eV": 0.69, "emission_width_at_300_K_eV": 0.26}}, "ground_state": {"method": "r²SCAN+rVV10", "program": "our DFT code", "energy_above_hull_meV_per_atom": 0, "magnetic_order": "none"}, "notes_on_the_results": {"notes": ["Aligned by the mean electrostatic potential, HSE06's valence-band top lies 0.32 eV below r²SCAN+rVV10's, and its conduction-band bottom 0.24 eV above r²SCAN+rVV10's, whose gap is 0.61 eV with the supercell's settings. These values leave out spin–orbit coupling, which narrows the ground state's gap by 0.07 eV. Unless it is said below, a deep level stays put while those edges move, so its depth changes by that edge's shift.", "At a charge of 0, it has 2 Nb at 2.12 Å, where I had 2 Nb at 2.75 Å, and lies 0.8 Å off the site. At a charge of +1, with one unpaired electron and 85% of the atoms' spin on two Nb, it has 2 Nb at 2.12 Å, where I had 2 Nb at 2.75 Å, and lies 1.0 Å off the site.", "By these energies the crystal can't form from I₂ at 1000 K and 1 bar (−1.06 eV for I), so the growth that needs the least of that gas is taken, whether or not it is the best.", "Where a closed shell's last filled and first empty orbitals lay close in energy and were at least partly localised, our DFT code relaxed it in r²SCAN+rVV10 both without spin and as a triplet. For the charge of +2, where they lay 0.02 eV apart, the triplet was then relaxed in VASP too, and there it lies 0.56 eV lower than the closed shell once the spread carriers have moved with the band edges (0.24 eV lower before), and so takes its place. No state with opposed spins and no net moment was sought.", "At a charge of +1 the defect can capture an electron from the conduction-band bottom, which frees 0.91 eV. The atoms then move, by 2.3 amu^½ Å in mass-weighted distance, and give 0.22 eV to phonons, so the emission peaks at 0.69 eV. Of that relaxation, 0.02 eV is the correction for the cell's size, mostly for the ions' polarisation beyond it. The motion and its forces are only those within the cell. By the forces that set off that motion, the phonons' mean energy is 25 meV. That makes the band 0.17 eV wide at half its height in the cold, and 0.26 eV at 300 K. The classical barrier to capture and the Huang–Rhys factor are too sensitive to the small forces that were left on the initial structure to be given. Any error in HSE06's gap passes into these energies. Stiff modes rule the phonons' mean energy, so a Huang–Rhys factor made from it would be a lower bound. In our tests in GaN, this method's emission peaks were 0.15 to 0.9 eV too low.", "This method gives each carrier all of its band edge's move from r²SCAN to HSE06, or none of it, though a carrier may really take a part. Carriers that several atoms near the defect share are given none, which may leave the calculated state too low at a charge of +2 and +1. Carriers in a wide orbital are given all of it, which raises the calculated state by 0.3 eV at a charge of +2, and may be too much. So the energy at a charge of +2 turns on that, and isn't settled. That leaves the list of stable charges unsettled.", "These numbers aren't settled, and are only for information. The charges that came out stable are +1 and 0. With the Fermi level at the valence-band top, the formation energy came out at 0.59 eV at a charge of +2.", "The level (+1/0) lies inside r²SCAN's own valence band, and would leave the gap if it moved with that edge to HSE06's. An electron that might trap itself beside it wasn't sought. Only the nearest neighbours are listed, so longer bonds may be left out.", "The remaining notes are on the crystal's structure and ground state.", "At its size, the gap in r²SCAN+rVV10 is typically 20 to 40% too narrow, by our tests, and can be under half the real one."], "on_the_method": {"known_error": "This sort of defect wasn't checked systematically, but donors' levels deeper than 0.1 eV were 0.4 eV from measured ones on average, and anion vacancies' 0.6 eV; formation energies were 0.5 eV off for Schottky and Frenkel pairs, nearly all in halides, and a like calculation of neutral oxygen vacancies was 0.8 eV off."}}, "run_times": {"this_property": ["Our DFT code, r²SCAN single point, 2 runs (11 atoms): 13 s (36 k-points) and 23 s (150 k-points) on 4 vCPUs (AMD EPYC).", "Our DFT code, r²SCAN single point with band energies (11 atoms, 80 k-points, bands at 51 k-points): 15 s on 16 vCPUs (AMD EPYC).", "Our DFT code, r²SCAN single point with band energies (11 atoms, 80 k-points, bands at 10 k-points): 17 s on 4 vCPUs (AMD EPYC).", "Our DFT code, HSE06 single point (11 atoms, 48 k-points): 76 s on 16 vCPUs (Intel Xeon).", "Our DFT code, r²SCAN single point with band energies (11 atoms, 80 k-points, bands at 4 k-points): 14 s on 4 vCPUs (Intel Xeon).", "Our DFT code, r²SCAN DFPT Γ-point phonons, permittivity and Born charges with their ground state (11 atoms, 150 k-points, further k-points of its own for the field's response): 2.4 min on 16 vCPUs (Intel Xeon).", "pydefect, finite-size charge corrections, 16 runs: 2 to 5 s each on 4 vCPUs (AMD EPYC), summing to 43 s.", "Our DFT code, r²SCAN+rVV10 relaxation of a supercell's atoms, to compare its spins (55 atoms, 1 k-point, 5 steps): 11 min on 4 vCPUs (Intel Xeon).", "Our DFT code, r²SCAN+rVV10 relaxation of a supercell's atoms, to compare its spins (55 atoms, 1 k-point, spin-polarised, 7 steps): 7.3 min on 16 vCPUs (Intel Xeon).", "Its runs, timed or not, include those on the perfect crystal, and any on an element, but not those behind its hull of competing phases."]}}